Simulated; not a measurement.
{"conductor": "Ir (fcc)", "boundary": "Σ25 (534)[11-2] symmetric tilt boundary", "disorientation_deg": 51.7, "series": ["The resistance of grain boundaries in Ir (fcc): symmetric tilt about [11-2]", "The resistance of the Σ25 (534)[11-2] symmetric tilt boundary in cubic conductors"], "method": "Landauer transmission at zero bias between two semi-infinite perfect crystals, from plane-wave PAW DFT in our DFT code, in r²SCAN, PBEsol, LAK (the meta-GGA of Lebeda, Aschebrock and Kümmel) and PBEsol+SOC (with spin–orbit coupling), all on one structure. The junction's potential comes from a slab of 178 atoms, with about 15 Å or more of each crystal, k-points that span 38 Å or more, a Gaussian smearing of 0.1 eV and no search for lower electronic states. The program then solved that slab again with Fermi–Dirac occupations at 300 K, on k-points that it chose for an error of 1% in the resistance (164 inequivalent ones in r²SCAN, where the table of runs counts the first run's). Each crystal's potential comes from a bulk run of its own. The plane waves fade out smoothly around 570 eV in r²SCAN, 330 eV in PBEsol, 570 eV in LAK and 330 eV in PBEsol+SOC. The conductance per area, G, is averaged over the electrons' energies at 300 K, with the atoms at rest, and is summed over 366 inequivalent k-points in r²SCAN, which the program refined. With G₁ and G₂ the perfect crystals' ballistic conductances, the specific resistance is 1/G − (1/G₁ + 1/G₂)/2, a formula that takes the arriving electrons' directions to be randomised. 1 fΩ m² is 10⁻¹⁵ Ω m².", "structure_found_by": "The clean boundary is flat, ordered and at 0 K. 682 trials on interatomic potentials, ranked by the learned potential PET-MAD, proposed its forms. r²SCAN relaxed the best in a periodic bicrystal, whose boundaries are about 13 Å apart, and this is the lowest that ended soundly, or the simplest that ties with it. It was then set between two perfect crystals at r²SCAN's lattice, which were held at the offset of that bicrystal's grains, and r²SCAN relaxed the 19 Å between them again, in a slab with about 7 Å or more of each.", "tests": "On 15 ordered grain boundaries in 11 conductors, 25 Å of each crystal in the slab changed the resistance by at most 0.5%. Relaxing a region about 10 Å thicker around each of those boundaries changed its resistance by at most 2%. As a second code, SIESTA with TBtrans repeated 200 of our smaller ordered boundaries in PBEsol, on the same structures and by the same formula. Of those, 95 had a guest, and 183 were drawn at random. It gave no result on 2 more. Our DFT code's whole resistance differed from SIESTA's by a median 1.3%, and by at most 20%.", "lab_check": "This method missed its lab check. As a share of what measured polycrystals show for each boundary crossed, which is itself uncertain by up to twofold, the median resistance of clean coincidence boundaries was about 90% in Al, 20% in Cu and 20% in Ni. Against less certain measurements it was about 50% in Au and 80% in Mo. Aluminium's coherent twin resisted 9 times as much as in its one measurement, in each of two programs. Earlier studies by this method missed too, as real boundaries in bulk metals resisted more than the calculated ones.", "doubts": ["Some of these results are doubtful; see the notes after them."], "results": {"r²SCAN": {"specific_resistance_fOhm_m2": 0.587, "conductance_per_fOhm_m2": 0.9064, "perfect_crystal's_ballistic_conductance_per_fOhm_m2": 1.94, "percent_of_channels_reflected": 53.2, "program's_estimate_of_the_k_sum's_error_in_the_conductance_percent": 0.8}, "PBEsol": {"specific_resistance_fOhm_m2": 0.57, "conductance_per_fOhm_m2": 0.9257, "perfect_crystal's_ballistic_conductance_per_fOhm_m2": 1.96, "percent_of_channels_reflected": 52.8, "program's_estimate_of_the_k_sum's_error_in_the_conductance_percent": 0.8}, "LAK": {"specific_resistance_fOhm_m2": 0.62, "conductance_per_fOhm_m2": 0.8734, "perfect_crystal's_ballistic_conductance_per_fOhm_m2": 1.91, "percent_of_channels_reflected": 54.2, "program's_estimate_of_the_k_sum's_error_in_the_conductance_percent": 0.8}, "PBEsol+SOC": {"specific_resistance_fOhm_m2": 0.619, "conductance_per_fOhm_m2": 0.8641, "perfect_crystal's_ballistic_conductance_per_fOhm_m2": 1.86, "percent_of_channels_reflected": 53.5, "program's_estimate_of_the_k_sum's_error_in_the_conductance_percent": 0.9}}, "range_across_methods_as_percent_of_their_mean": 8.4, "resistivity_that_one_such_boundary_across_a_line_every_10_nm_would_add_uOhm_cm": {"r²SCAN": 5.87, "PBEsol": 5.7, "LAK": 6.2, "PBEsol+SOC": 6.19}, "copper_calculated_likewise": {"boundary": "Σ25 (534)[11-2] symmetric tilt boundary", "specific_resistance_fOhm_m2": {"r²SCAN": 0.223, "PBEsol": 0.222, "LAK": 0.23}, "this_boundary's_over_that": {"r²SCAN": 2.6, "PBEsol": 2.6, "LAK": 2.7}}, "the_boundary": {"about": "In r²SCAN, for the clean boundary in the periodic bicrystal. A bond joins atoms within 3.28 Å. An atom is disturbed if its neighbours lie, as a root mean square, over a tenth of the shortest bond from their places in either grain.", "lattice_constants_A": [3.845, 3.845, 3.845], "energy_J_m2": 1.595, "excess_volume_A3_per_A2": 0.3, "repeat's_area_A2": 52.3, "the_boundary's_plane_is": "a glide plane", "disturbed_atoms_per_nm2": 34.4, "net_bonds_missing_per_nm2": 19.1, "shortest_distances_A": {"bicrystal": {"Ir–Ir": 2.54}, "bulk": {"Ir–Ir": 2.72}}}, "its_electrons": {"method": "r²SCAN", "percent_reflected_at_0.15_eV_below_the_Fermi_level_at_it_and_0.15_eV_above": [53, 53, 54], "least_and_most_Bader_charge_e": {"between_the_crystals": {"Ir": [-0.04, 0.02]}, "in_the_lower_crystal": {"Ir": -0.01}}}, "structure": {"repeat_in_the_plane_A": [[4.7091, 0.0, 0.0], [1.5697, 11.0995, 0.0]], "lower_crystal": {"fills_the_heights_below_A": 3.139, "vectors_A": [[4.7091, 0.0, 0.0], [1.5697, 11.0995, 0.0], [-2.3546, -1.3319, 0.2719]], "atoms_A": [["Ir", 2.355, 8.325, 6.266]]}, "atoms_between_A": [["Ir", 1.575, 0.781, 3.271], ["Ir", 5.497, 10.542, 3.552], ["Ir", 3.145, 9.212, 3.821], ["Ir", 5.498, 7.881, 4.088], ["Ir", 3.138, 6.544, 4.374], ["Ir", 0.786, 5.217, 4.634], ["Ir", 3.139, 3.887, 4.891], ["Ir", 0.786, 2.546, 5.197], ["Ir", 3.14, 1.211, 5.449], ["Ir", 2.353, 10.973, 5.709], ["Ir", 4.715, 9.655, 6.013], ["Ir", 2.361, 8.323, 6.276], ["Ir", 4.714, 6.984, 6.541], ["Ir", 2.351, 5.657, 6.827], ["Ir", 4.704, 4.325, 7.074], ["Ir", 2.37, 2.999, 7.334], ["Ir", 4.709, 1.656, 7.617], ["Ir", 2.343, 0.328, 7.895], ["Ir", 1.567, 10.097, 8.201], ["Ir", 3.925, 8.765, 8.438], ["Ir", 1.567, 7.441, 8.711], ["Ir", 3.923, 6.1, 8.974], ["Ir", 1.554, 4.748, 9.27], ["Ir", 3.936, 3.442, 9.532], ["Ir", 1.586, 2.11, 9.737], ["Ir", 3.917, 0.777, 10.052], ["Ir", 3.165, 10.554, 10.409], ["Ir", 5.453, 9.258, 10.687], ["Ir", 3.098, 7.951, 10.855], ["Ir", 5.53, 6.503, 11.101], ["Ir", 3.113, 5.154, 11.376], ["Ir", 3.146, 2.565, 11.971], ["Ir", 0.764, 1.345, 12.016], ["Ir", 0.78, 4.009, 12.105], ["Ir", 3.919, 9.559, 12.957], ["Ir", 3.904, 6.895, 13.046], ["Ir", 1.576, 8.115, 13.091], ["Ir", 1.543, 10.704, 13.686], ["Ir", 2.391, 0.954, 13.962], ["Ir", 4.668, 2.401, 14.208], ["Ir", 2.313, 3.708, 14.376], ["Ir", 4.734, 5.004, 14.653], ["Ir", 2.348, 6.327, 15.01], ["Ir", 4.726, 7.66, 15.326], ["Ir", 2.366, 8.992, 15.53], ["Ir", 4.693, 10.298, 15.793], ["Ir", 0.784, 0.55, 16.088], ["Ir", 3.137, 1.891, 16.352], ["Ir", 0.785, 3.215, 16.625], ["Ir", 3.137, 4.547, 16.862], ["Ir", 5.482, 5.878, 17.167], ["Ir", 3.14, 7.206, 17.446], ["Ir", 5.51, 8.549, 17.729], ["Ir", 3.134, 9.874, 17.989], ["Ir", 3.921, 0.107, 18.236], ["Ir", 1.575, 1.434, 18.521], ["Ir", 3.931, 2.773, 18.786], ["Ir", 1.576, 4.105, 19.05], ["Ir", 3.923, 5.423, 19.353], ["Ir", 1.571, 6.761, 19.613], ["Ir", 3.926, 8.095, 19.866], ["Ir", 1.57, 9.436, 20.172], ["Ir", 3.925, 10.767, 20.429], ["Ir", 4.708, 0.994, 20.689], ["Ir", 2.359, 2.331, 20.974], ["Ir", 4.715, 3.663, 21.242], ["Ir", 2.357, 4.993, 21.51], ["Ir", 4.714, 6.331, 21.792]], "upper_crystal": {"fills_the_heights_above_A": 21.924, "vectors_A": [[-4.7091, 0.0, 0.0], [-1.5697, -11.0995, 0.0], [2.3546, 1.3319, 0.2719]], "atoms_A": [["Ir", 3.924, 2.775, 18.797]]}}, "notes_on_the_results": {"doubts": ["In PBEsol+SOC: the program didn't reach its target for the k-points.", "In the transmission's longer slab r²SCAN leaves a force of 0.10 eV/Å on a relaxed atom."]}, "run_times": ["r²SCAN relaxation between two leads, in our DFT code (120 atoms): 16 s on one H200.", "r²SCAN transmission in our DFT code (178 atoms): 3,933 s on one H200.", "PBEsol transmission in our DFT code (178 atoms): 578 s on one H200.", "LAK transmission in our DFT code (178 atoms): 4,286 s on one H200.", "PBEsol+SOC transmission in our DFT code (178 atoms): 1,077 s on one H200."]}